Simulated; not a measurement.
{"formula": "AsS2", "space_group": "P2_1", "property": "spin–orbit splittings at the band edges", "method": {"name": "r²SCAN with spin–orbit coupling", "program": "our DFT code", "known_error": "In our tests on 11 semiconductors with no atom heavier than tellurium, r²SCAN's split-off energies were typically 5% under the measured ones (in Carrier and Wei, arXiv:cond-mat/0403409), while its gaps are usually too narrow, and its spin splittings have had only one test against measurement (Sakano et al., arXiv:1205.3005)."}, "notes": ["The bands, and so the gap, were made self-consistent with spin–orbit coupling, with no atom moved.", "The remaining notes are on the crystal's structure and ground state.", "The gap in r²SCAN+rVV10 is typically 20 to 30% too narrow, by our tests."], "caution": "The crystal's structure or ground state is in some doubt; see the notes after the results.", "values": {"r²SCAN_gap_without_the_coupling_eV": 1.45, "r²SCAN_gap_with_the_coupling_eV": 1.45, "valence_top_at": "Γ", "conduction_bottom_at": "Γ", "valence_spin_splitting_meV": 0, "valence_spin_splitting_coefficient_α_eV_Å": "under 0.05", "conduction_spin_splitting_meV": 1, "conduction_spin_splitting_coefficient_α_eV_Å": "under 0.05"}, "structure": {"cell": {"a": 7.154, "b": 10.007, "c": 7.923, "beta": 106.17}, "sites": [["As", "2a", 0.0354, 0, 0.3759], ["As", "2a", 0.1107, 0.5092, 0.1562], ["As", "2a", 0.2676, 0.2839, 0.9375], ["As", "2a", 0.4055, 0.2906, 0.4684], ["S", "2a", 0.051, 0.2848, 0.6595], ["S", "2a", 0.0532, 0.2877, 0.1117], ["S", "2a", 0.237, 0.9742, 0.6591], ["S", "2a", 0.2692, 0.0007, 0.2194], ["S", "2a", 0.3186, 0.5055, 0.9783], ["S", "2a", 0.3191, 0.5065, 0.4359], ["S", "2a", 0.3616, 0.7884, 0.6858], ["S", "2a", 0.3956, 0.8155, 0.2457]], "relaxed_in": "r²SCAN+rVV10", "starting_structure": "a calculated one from the Materials Project"}, "ground_state": {"method": "r²SCAN+rVV10", "program": "our DFT code", "energy_above_hull_meV_per_atom": 19, "magnetic_order": "none"}, "notes_on_the_results": {"notes": ["Without the coupling, neither edge is a threefold level that lies clear of the other bands, so no split-off energy is given.", "Spins at the valence edge: the band's two branches lie within 1 meV of each other. Near Γ they have no splitting that is linear in k, or one with a coefficient under 0.05 eV Å.", "Spins at the conduction edge: the band's two branches lie within 1 meV of each other. Near Γ they have no splitting that is linear in k, or one with a coefficient under 0.05 eV Å.", "The remaining notes are on the crystal's structure and ground state.", "Only estimates put some other structures of this formula higher, so one may still be lower. They rest partly on a stored DFT result in ABINIT's r²SCAN, shifted by a fit to the scale of our DFT code's r²SCAN+rVV10, and partly on a structure that a learned potential relaxed, and DFT didn't."]}, "run_times": {"this_property": ["Our DFT code, r²SCAN single point (24 atoms, 20 k-points): 40 s on 4 vCPUs (Intel Xeon).", "Our DFT code, r²SCAN single point (24 atoms, 72 k-points): 20 s on 16 vCPUs (Intel Xeon).", "Our DFT code, r²SCAN single point with band energies (24 atoms, 20 k-points, bands at 69 k-points): 52 s on 16 vCPUs (AMD EPYC).", "Our DFT code, r²SCAN single point with band energies (24 atoms, 20 k-points, bands at 5 k-points): 26 s on 4 vCPUs (AMD EPYC).", "Our DFT code, r²SCAN+SOC single point with band energies (24 atoms, 20 k-points, with a search for the band edges): 25 min on 16 vCPUs (AMD EPYC).", "Together these used 7.1 vCPU-hours."]}}